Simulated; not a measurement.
{"formula": "Nb2PtAl", "space_group": "P4/mmm", "property": "optical response and colour of a metal", "method": {"name": "r²SCAN", "program": "dft", "known_error": "In our tests on 21 metals, its reflectance near 633 nm missed the measured one by 4 percentage points in the median, but by 19 to 28 in copper, TiN and AuAl₂, and in an earlier test by 38 in VN."}, "notes": ["The spectrum is that of independent particles, without local fields or spin–orbit coupling. The free electrons' damping isn't calculated, but taken as 0.1 eV. The transitions between bands are smeared by 0.1 eV, and their lifetimes, which would smooth peaks and dips, are left out.", "A reflectance is a flat surface's at normal incidence, and the colour is that of its mirror reflection in daylight. They and ε are means over polarisations. The film is free-standing and has that mean ε, and the sunlight is AM1.5G. The sphere is far smaller than the wavelength, and a value for a range is a mean over photon energy. The dip is the lowest clear local minimum from 390 to 750 nm, and its place is only rough.", "The lowest plasmon is taken as the first energy at which ε₁ rises through zero with an ε₂ under 2, or under 5 if that zero is sharp. The strongest peak of energy loss can lie far higher. Over 8 eV ε₁ often grazes zero, so the plasmon can be many eV wide, and another zero could have counted. Its energy hasn't been tested against measurement."], "values": {"unscreened_plasma_energy_of_free_electrons_eV": 5.94, "least_unscreened_plasma_energy_over_polarisations_eV": 4.97, "polarisation_of_plasmon_and_onset": "across c", "lowest_plasmon_eV": 18.69, "interband_onset_eV": null, "reflectance_percent": {"450 nm": 61, "550 nm": 60, "633 nm": 61, "650 nm": 62}, "permittivity_at_633_nm": {"ε1": -5.6, "ε2": 21}, "dip_in_reflectance": {"wavelength_nm": 580, "reflectance_percent": 59}, "interband_ε2": {"0.5 eV": 124, "0.75 eV": 79, "1 eV": 42, "1.25 eV": 25, "1.5 eV": 23, "2 eV": 20, "3 eV": 11, "5 eV": 9.0}, "plasmonic_quality_−ε1/ε2_at_633_nm": 0.27, "colour_CIELAB": {"L*": 82, "a*": -2, "b*": 0, "C*": 2}, "sunlight_absorbed_by_an_opaque_piece_percent": 32, "daylight_through_a_10_nm_film_percent": 19, "width_of_hyperbolic_range_eV": 0.0, "absorption_of_a_small_sphere_in_water_um2_per_um3": {"400 to 700 nm": 16, "700 to 1350 nm": 3.9}, "mean_interband_ε2_from_800_to_2500_nm": 53}, "structure": {"cell": {"a": 3.841, "c": 4.422}, "sites": [["Nb", "2e", 0, 0.5, 0.5], ["Pt", "1a", 0, 0, 0], ["Al", "1c", 0.5, 0.5, 0]], "relaxed_in": "r²SCAN", "starting_structure": "a calculated one from the Alexandria database"}, "ground_state": {"method": "r²SCAN", "program": "dft", "energy_above_hull_meV_per_atom": 80, "magnetic_order": "none"}, "notes_on_the_results": {"notes": ["The free electrons' plasma energy is 5.94 eV (6.4 across c and 5.0 along c). The plasmon is given for light polarised across c, where the crystal conducts best. That polarisation's ε₁ first rises through zero at 3.39 eV, but with an ε₂ of 11 that is too damped to count as a plasmon. The lowest zero that is sharp, or has little loss, is the plasmon at 18.69 eV.", "Up to 8 eV, the mean ε₂ of the transitions between bands has local peaks of 13 at 4.2 eV and 11 at 6.4 eV. For light polarised across c, the ε₂ of the transitions between bands is already over 1 at 0.3 eV, the lowest energy that is looked at, so no onset is given. A clear window, in which it stays under 1 just above the plasmon, is looked for only where the plasmon lies under 5 eV.", "At 633 nm, by axis, ε is −8.7 + 19i across c and 0.51 + 24i along c. Depending on the polarisation, it reflects 63% across c and 56% along c, a contrast of 7 points.", "The absorption of a small sphere of it in water has no strong, clear peak between 0.5 and 5 eV, but rises to 57 μm² per μm³ by 5 eV. The sphere's plasmon needs ε₁ near −3.5 and a small ε₂.", "From 5.15 eV to 5.86 eV, ε₁ is negative for one polarisation and positive for another, and that is the widest of several such stretches. But to count as hyperbolic it has to be larger in size than ε₂ in both, and no such range is 0.05 eV wide. Within that stretch it comes nearest at 5.33 eV, where ε is −2.6 + 8.5i across c and 1.6 + 5.1i along c."]}, "run_times": {"this_property": ["r²SCAN single point with independent-particle optics (4 atoms, 864 k-points, 61 bands, k·p interpolation between the k-points): 48 s on 4 vCPUs (AMD EPYC)."]}}